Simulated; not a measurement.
{"formula": "Sr3CaMnO6", "space_group": "R-3c", "property": "orbital make-up of the electronic states", "method": {"name": "r²SCAN+U (U = 1.7 eV on Mn), with Löwdin's projections of the states", "program": "our DFT code", "known_error": "In our tests on eleven compounds of Cr to Ni, VASP's U, which acts on other orbitals than our DFT code's, gave the d states 1 to 9 points more of the valence edge, in one made the lowest empty state another band's, and moved the d states' centre up by up to 0.4 eV and the anion's p down by up to 0.6 in the five where those were compared, while another choice of orbitals often changes a share by 10 to 60% of itself."}, "notes": ["Our DFT code projects the states on free atoms' orbitals, made orthogonal by Löwdin's method, and our own script averages over energy, so counts and shares are approximate.", "A shell's centre is the mean energy of the middle 80% of its filled states, over all its element's atoms, and its marks are the means around their 10% and 90% points. Its count includes its share of the bonds, so a formally empty shell has one too.", "What a shell has below the lowest energy that is counted, as in the 2s bands of N, O and F, is left out, so its count can be short.", "Energies are from the valence-band top, and states are counted down to −12 eV. A shell may have gaps between its marks, so its centre is a mean and needn't be a level. Weight in a distant band can pull a mark far out, and the centre too.", "The U lowers the filled states of the shell that it acts on and raises the empty ones, so these figures depend on its size.", "The shares of the highest filled and the lowest empty state are means over any states that are degenerate with them. Those within 0.3 eV can differ, since a flatter band nearby can outweigh that state.", "The rest of the states lies in shells that aren't named, such as most elements' outer s, or in no orbital, as between the atoms. Most metals' empty p shells aren't projected on, so their neighbours' counts and shares take in part of that weight.", "The empty d shells of Sr and Ca are projected on for the shares, and not for the counts.", "The d shells of Sr and Ca are wide enough to take in part of the neighbours' states, so their weight in the filled states can be too high.", "The remaining notes are on the crystal's structure and ground state.", "In our tests on oxides, the gap in r²SCAN with a U missed measured ones by 0.5 eV on average, and was about as often too wide as too narrow.", "r²SCAN+U can choose the wrong magnetic order, or give one to a crystal that really has none."], "structure": {"cell": {"a": 9.634, "c": 11.371}, "sites": [["Sr", "18e", 0.3643, 0, 0.25], ["Ca", "6a", 0, 0, 0.25], ["Mn", "6b", 0, 0, 0], ["O", "36f", 0.0217, 0.1733, 0.3988]], "relaxed_in": "r²SCAN+U (U = 1.7 eV on Mn)", "starting_structure": "a guess, made by putting other elements into another crystal's structure, and relaxing or resizing it with learned potentials"}, "values": {"filled_shells": {"Mn 3d": {"electrons_per_atom": 4.8, "centre_eV": -3.29, "lower_mark_eV": -4.4, "upper_mark_eV": -0.7}, "O 2p": {"electrons_per_atom": 5.2, "centre_eV": -1.44, "lower_mark_eV": -3.2, "upper_mark_eV": -0.2}}, "shares_within_0.3_eV_of_the_valence_band_top_percent": {"O 2p": 92, "Mn 3d": 3, "Sr 4d": 3, "Ca 3d": 1, "the rest": 2}, "shares_within_0.3_eV_of_the_conduction_band_bottom_percent": {"Mn 3d": 47, "O 2p": 40, "Sr 4d": 5, "Ca 3d": 1, "the rest": 7}, "shares_of_the_highest_filled_state_percent": {"O 2p": 96, "Sr 4d": 3, "the rest": 1}, "shares_of_the_lowest_empty_state_percent": {"Mn 3d": 48, "O 2p": 37, "Sr 4d": 7, "Ca 3d": 1, "the rest": 7}}, "ground_state": {"method": "r²SCAN+U", "program": "our DFT code", "energy_above_hull_meV_per_atom": 0, "magnetic_order": "antiferromagnetic"}, "run_times": {"this_property": ["Our DFT code, r²SCAN+U single point with density of states, 2 runs (22 atoms, 4×4×4 k-mesh, 9×9×9 k-mesh for the density of states, spin-polarised): 66 to 68 s each on 16 vCPUs (AMD EPYC).", "Of these, the runs added for the analysis of the shells (methods run: r²SCAN+U) used 18 vCPU-minutes.", "Of these, the runs added for the analysis of the band edges (methods run: r²SCAN+U) used 18 vCPU-minutes.", "A calculation may also rest on runs that weren't added for it."]}}